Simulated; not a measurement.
{"formula": "CaCrO3", "space_group": "Pnma", "property": "lattice thermal conductivity", "of": {"temperature_K": 300}, "method": {"name": "the phonons' Boltzmann equation with three-phonon, four-phonon and isotope scattering but none by spins, and wave-like tunnelling between branches, on forces from r²SCAN+U", "program": "The DFT code, phono3py 4.13 and FourPhonon 1.3, with our own scripts for the force constants", "known_error": "Our test against measurement left out runs that failed such a check."}, "notes": ["Those differ slightly, which adds to the error of any difference between the runs, and can by itself fail a check.", "The crystal is taken as perfectly ordered, and any mixing of its elements on one kind of site, as in a solid solution, would usually lower the conductivity, and greatly if their masses differ widely.", "The forces are those of the antiferromagnetic state that was calculated, at 0 K. Heat that the spins carry is left out, and so is their scattering of phonons. That scattering would lower the lattice's part, above all where the spins are disordered. In our test at 300 K, MnF₂, MnO and MnTe, and NiO and Fe₂O₃ with a U, came out at 0.7 to 1.4 times their measured conductivities, but Cr₂O₃ at 3.4 times.", "An element's sites are numbered in the order in which the structure lists them.", "Wavevectors q are in the reciprocal axes of the conventional cell.", "The remaining notes are on the crystal's structure and ground state.", "r²SCAN+U can choose the wrong magnetic order, or give one to a crystal that really has none."], "caution": "Some of these results are doubtful; see the notes after them.", "values": {"conductivity_W_per_m_K": null}, "structure": {"cell": {"a": 5.376, "b": 7.401, "c": 5.272}, "sites": [["Ca", "4c", 0.0398, 0.25, 0.4931], ["Cr", "4a", 0, 0, 0], ["O", "4c", 0.4861, 0.25, 0.5682], ["O", "8d", 0.2065, 0.536, 0.7178]], "relaxed_in": "r²SCAN+U (U = 1 eV on Cr)", "starting_structure": "a calculated one from the Materials Project"}, "ground_state": {"method": "r²SCAN+U", "program": "dft", "energy_above_hull_meV_per_atom": 46, "magnetic_order": "antiferromagnetic"}, "notes_on_the_results": {"notes": ["The conductivity isn't settled, since the fitted force constants miss the cubic forces by 43.1%, where the limit is 25%. That is a failure of the fit, which in a magnet or a metal can come of the electrons changing their state as the atoms move.", "The solution itself came to 6.60 W/(m K), as a mean over directions. That and the figures below may be far off, and count as no values. The force constants were fitted to the forces in 70 randomly displaced supercells, with Born charges found by perturbation theory with PBEsol+U, on the crystal as relaxed in that, with a U of 2.8 eV on Cr.", "By direction, the solution came to 6.01 W/(m K) along a, 7.66 along b and 6.13 along c.", "The heat capacity is 3.06 MJ/(m³ K). In displacements as large as classical thermal motion's, the cubic forces are 16% of the harmonic ones. The strongest bonds set that figure, which says little of a loosely held atom. Over all the modes, most of which carry little heat, the phonons' widths are on average 2.1% of their frequencies. Four-phonon collisions make 5% of the scattering of those that carry the heat.", "Half of the heat is carried by phonons below 101 cm⁻¹, and nine tenths below 290, in a spectrum that reaches 775. Half is carried by free paths of over 20 nm, in modes that hold 0.85% of the heat capacity. Half is carried by phonons that are faster than 4.0 km/s, and half by those that live longer than 4.4 ps. These medians follow whichever modes still carry the heat, so more scattering can raise them.", "By frequency, in steps of 50 cm⁻¹ from zero, the shares of the heat are 13, 35, 20, 7, 9, 6, 3 and 2%, with 5% above 400. By branch, counted from the lowest at each wavevector, the first 6 carry 21, 22, 22, 3, 2 and 1%, and the other 54 together 30%.", "These are the 8 modes with the largest shares of the heat on this mesh of 315 wavevectors, each with its number of equivalent wavevectors, its frequency, speed and lifetime, and their joint share: branch 3 at q = (0, 0, 1/9), ×2, 60 cm⁻¹, 8.3 km/s, 26 ps, 5.4%; branch 3 at q = (1/7, 0, 0), ×2, 71 cm⁻¹, 7.5 km/s, 16 ps, 3.9%; branch 3 at q = (1/7, 1/5, 0), ×4, 107 cm⁻¹, 7.8 km/s, 6.2 ps, 2.6%; branch 1 at q = (1/7, 1/5, 1/9), ×8, 65 cm⁻¹, 4.4 km/s, 10 ps, 2.5%; branch 3 at q = (0, 1/5, 1/9), ×4, 101 cm⁻¹, 8.4 km/s, 5.2 ps, 2.5%; branch 2 at q = (1/7, 0, 0), ×2, 44 cm⁻¹, 4.8 km/s, 25 ps, 2.5%; branch 3 at q = (1/7, 0, 1/9), ×4, 92 cm⁻¹, 7.3 km/s, 6.9 ps, 2.4%; branch 1 at q = (1/7, 0, 1/9), ×4, 46 cm⁻¹, 4.0 km/s, 21 ps, 2.4%. The modes nearest Γ also stand for the longer waves that the mesh misses, so their shares, and those of the lowest frequencies, depend on the mesh.", "It would be 5% higher without four-phonon scattering, 1% higher with one isotope of each element, and 1% lower by relaxation times, which treat every collision as resisting the flow. Tunnelling between modes gives 12% of it, or 0.77 W/(m K), which is left out of the shares of the heat above. Our own correction for the longest sound waves, which phono3py's mesh samples poorly, gives 14% of the conductivity. In grains of 100 nm, whose walls scatter every phonon, it is 5.10 W/(m K), or 77% as much. Of the heat in those grains, tunnelling aside, half is carried below 121 cm⁻¹ and nine tenths below 328, and the lowest three branches carry 53%. With the bulk crystal's tunnelling, the conductivity within such a grain is 4.57 W/(m K) along a, 6.20 along b and 4.55 along c. Tunnelling isn't calculated again for the mean values without four-phonon scattering, with one isotope of each element and in grains, but is held at 0.77 W/(m K).", "By the fitted force constants, the lowest optical mode at Γ is 100 cm⁻¹, moving the atoms mostly along b, with 75% of its kinetic energy on Cr, 13% on Ca and 12% on O (12% on O2); and the lowest mode of the waves that double the cell, at q = (0, 1/2, 0), is 104 cm⁻¹, moving the atoms mostly along a, with 37% of its kinetic energy on Cr, 36% on Ca and 27% on O (22% on O2).", "A separate calculation of its harmonic spectrum, by frozen waves, found no imaginary mode at its own wavevectors.", "The remaining notes are on the crystal's structure and ground state.", "In our tests on oxides of tetravalent or pentavalent Cr, so narrow a gap in r²SCAN with a U was typically a quarter of HSE06's. So it may be several times too narrow, though the only one that we could set against measurement was too wide."]}, "run_times": {"this_property": ["Drawing of randomly displaced supercells: 2 s on 4 vCPUs (Intel Xeon).", "r²SCAN+U single point, 72 runs (spin-polarised): from 47 s (60 atoms, 12 k-points) to 15 min (100 atoms, 18 k-points) on 16 vCPUs, summing to 4.1 h.", "r²SCAN+U single point, with its SCF unconverged, 2 runs (spin-polarised): 14 min (100 atoms, 2×2×2 k-mesh) and 17 min (80 atoms, 12 k-points) on 16 vCPUs (AMD EPYC).", "r²SCAN+U single point, 2 runs (spin-polarised): 41 min (80 atoms, 12 k-points) and 78 min (100 atoms, 2×2×2 k-mesh) on 32 vCPUs.", "PBEsol+U single point, 4 runs (20 atoms, spin-polarised): from 8 s (24 k-points, light settings) to 21 s (54 k-points) on 4 vCPUs (AMD EPYC), summing to 56 s.", "PBEsol+U single point, 2 runs (20 atoms, spin-polarised): 19 s (192 k-points) and 20 s (200 k-points) on 16 vCPUs (AMD EPYC).", "PBEsol+U search for the lowest filling of the orbitals, 2 runs (20 atoms, 18 k-points, spin-polarised, light settings): 9 to 93 s each on 4 vCPUs (AMD EPYC).", "PBEsol+U relaxation (20 atoms, 96 k-points, spin-polarised, 8 steps): 24 s on 16 vCPUs (AMD EPYC).", "PBEsol+U single point with band energies, 2 runs (20 atoms, 200 k-points, spin-polarised): 25 s (bands at 77 k-points) and 26 s (bands at 181 k-points) on 16 vCPUs (AMD EPYC).", "PBEsol+U DFPT permittivity and Born charges with their ground state (20 atoms, 200 k-points, 800-point k-mesh for the field's response in a reduced basis, spin-polarised): 7.9 min on 32 vCPUs (AMD EPYC).", "phono3py and FourPhonon, phonon Boltzmann transport with three-phonon scattering and randomly sampled four-phonon processes, after a fit of force constants to given forces (20 atoms, 315 three-phonon q-points): 6.8 min on 16 vCPUs (AMD EPYC).", "Together these used 144 vCPU-hours."]}}